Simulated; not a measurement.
{"formula": "Fe2VSn", "space_group": "Fm-3m", "property": "relaxed structure and ground state", "method": {"name": "vdW-DF3-opt2", "program": "VASP 6.6.1", "in_general": "The crystal is relaxed with density functional theory in VASP, a plane-wave PAW code, using vdW-DF3-opt2, a nonlocal van der Waals functional, with spin. DFT starts from a learned potential's guess (PET-MAD or PET-OMat) where that lies near the starting structure, and from the starting structure too where the guess goes far. A few collinear magnetic orders are tried wherever a moment survives, and the relaxation keeps the starting symmetry unless such an order lowers it. All this is at 0 K, for perfectly ordered crystals, without zero-point energy, spin–orbit coupling or a Hubbard U. VASP gives the energies, forces and stresses, and our own optimiser moves the atoms and the cell, with the stress corrected for the finite cutoff.", "caveats": ["This functional's exchange is a GGA's, which makes a magnetic insulator's gap far too narrow, or closes it. In our test rev-vdW-DF2 gave NiCl₂ 1.0 eV, where HSE06 gave 4.2."]}, "notes": ["This functional's exchange is a GGA's, which makes a magnetic insulator's gap far too narrow, or closes it. In our test rev-vdW-DF2 gave NiCl₂ 1.0 eV, where HSE06 gave 4.2."], "values": {"volume_Å3_per_atom": 13.25, "density_g_per_cm3": 8.82, "formation_energy_eV_per_atom": -0.057, "band_gap_eV": 0.0, "magnetic_order": "antiferromagnetic", "net_spin_moment_μB_per_formula_unit": 0.0, "largest_atomic_spin_moment_μB": 1.32}, "structure": {"cell": {"a": 5.962}, "sites": [["Fe", "8c", 0.25, 0.25, 0.25], ["V", "4a", 0, 0, 0], ["Sn", "4b", 0.5, 0.5, 0.5]], "relaxed_in": "vdW-DF3-opt2", "starting_structure": "a measured one from the Crystallography Open Database", "before_relaxation": {"space_group": "Fm-3m", "cell": {"a": 5.959}, "sites": [["Fe", "8c", 0.25, 0.25, 0.25], ["V", "4a", 0, 0, 0], ["Sn", "4b", 0.5, 0.5, 0.5]]}}, "measured": ["Measured at an unlisted temperature: a = 5.959 Å (Buschow et al., Journal of Magnetism and Magnetic Materials 38, 1, 1983; COD 1523356). The relaxed volume is 0.1% larger."], "notes_on_the_results": {"notes": ["Relaxed Fe₂VSn: space group Fm-3m, 4 atoms in the primitive cell, 13.25 Å³ per atom, 8.82 g/cm³", "Neighbours: Fe has 4 V at 2.58 Å, 4 Sn at 2.58 Å and 6 Fe at 2.98 Å. V has 8 Fe at 2.58 Å and 6 Sn at 2.98 Å. Sn has 8 Fe at 2.58 Å and 6 V at 2.98 Å.", "Formation energy: −0.057 eV per atom, from ferromagnetic bcc Fe (space group Im-3m), bcc V (space group Im-3m) and white Sn (space group I4_1/amd; vdW-DF3-opt2 puts this form 13 meV per atom lower than grey Sn).", "Magnetism: antiferromagnetic, with no net moment. Spins are opposed in 1/3 of the Fe–Fe pairs at 2.98 Å and in 2/3 at 4.22 Å. The spins form alternating (100) layers, 3.0 Å apart. The moments within atomic spheres, whose radii are about 0.4 of each atom's shortest bond and so grow with it, are Fe ±1.32 μB.", "This is the lowest state found from 14 collinear starts. On the structure relaxed from parallel spins, rougher runs with fewer k-points give the states these energies in meV per Fe, by the share of pairs that are opposed: this order (1/3 of Fe–Fe at 2.97 Å), −46; parallel (0.6 μB on Fe and 0.2 μB on V), 0; 2/3 of Fe–Fe at 2.97 Å (0.9 μB on Fe), +5.1. With each relaxed and with the full k-points, this state lies 63 meV per Fe below parallel spins. The list leaves out further states, from +14.8 up.", "This order strains the crystal by up to 2.7%, which is averaged out in the structure above.", "Band gap (vdW-DF3-opt2): none, so it is a metal. The density of states at the Fermi level, averaged over about 0.1 eV, is 0.52 per eV per atom."]}, "run_times": {"this_calculation": ["VASP, vdW-DF3-opt2 single point, 20 runs: from 17 s (4 atoms, 432 k-points, light settings) to 2.9 min (8 atoms, 256 k-points, spin-polarised, light settings) on 16 vCPUs, summing to 26 min.", "The learned potential PET-OMat, finite-difference Hessian to precondition DFT's relaxation, 8 runs: from 6 s to 10 s (both of those: 8 atoms) on 4 vCPUs (Intel Xeon), summing to 57 s.", "VASP, vdW-DF3-opt2 relaxation, 8 runs (spin-polarised): from 2.2 min (4 atoms, 7×7×7 k-mesh, 3 steps) to 14 min (8 atoms, 245 k-points, 7 steps) on 16 vCPUs, summing to 55 min.", "VASP, vdW-DF3-opt2 single point with band energies (8 atoms, 567 k-points, bands at 123 k-points, spin-polarised): 5.2 min on 16 vCPUs (AMD EPYC).", "Together these used 23 vCPU-hours."]}}